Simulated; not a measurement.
{"series": "one dangling bond's passivants (at H186, a dangling bond on C, backed by three Si) in a stack of SiO₂ on the polar faces of 4H-SiC, by the passivant", "what_changes": "the passivant", "about": "These values are gathered from the members' own records, and the series may have further members that aren't given here. A pair of members is compared in the methods that have both. The methods disagree on it if two put it in opposite orders, each by more than any stated margin, and it's otherwise too close to tell if one is within that margin. Signs are counted likewise. A percentage is null where the mean size is within the margin. Agreement between methods doesn't show that they're right.", "quantities": [{"quantity": "the binding energy against the free atoms or radicals, in eV, with the Fermi level at mid-gap in 4H-SiC", "methods_and_checks": ["Plane-wave PAW DFT, with waves that fade out about a cutoff of 510 eV and end at 561, the one k-point (¼, ¼, ¼) and 0.01 eV of Gaussian smearing. The meta-GGA r²SCAN and the screened hybrid HSE06 each relaxed all the atoms, at a fixed lattice. The learned potential PET-MAD proposed the forms. Each defect is in its lowest held charge, and a group such as OH is whole unless a note says otherwise. A layer's band edges are calculated apart, in the same functional on a k-mesh, and lined up by the potential at its inner atoms. They are the bulk material's, and lack a thin layer's confinement, though a monolayer's are those of the lone sheet. A crystal's have r²SCAN's shift from spin–orbit coupling, which nothing else has, and a glass's lie in the tails of its bands. Against 10 measured activation energies of H₂'s reaction with dangling bonds and of the H's loss, with zero-point terms, HSE06 was 0.35 eV off on average (16% of their size). That missed our marks, but beat predicting no change between like cases. The others' mean misses were: HISS 0.36 eV (17%), r²SCAN 0.39 eV (18%). At the Si and Ge of a channel, its barriers counted from H₂ in the gas were on average 0.33 eV too low (21%), and its energies to free an H atom 0.48 eV too high (18%). Some of the measured barriers count from H₂ dissolved in the oxide, which could move that first error by 0.1 eV (6%) either way. Those are all in Si, SiGe, SiC or SiO₂, and no other material's, passivant's or step's energy was checked. r²SCAN's anharmonic X–H stretches were on average 2.6% from 12 measured ones, some of them on free surfaces. That failed our check, as it did no better between like cases than predicting no change. Against 10 measured levels of dangling bonds at Si and SiC under SiO₂, HSE06 was 0.58 eV off on average (28% of the gap). That failed our check, as it did no better between like cases than predicting no change. On Si its +1/0 levels were on average 0.31 eV too low (28%), and its 0/−1 levels 0.13 eV too high (12%). On SiC those of a C adatom over a second-layer C, which may not be the measured centre, were 2.01 eV too high (62%). On the hollow site, which was tried afterwards, its +1/0 level was 0.43 eV too low (13%), and its 0/−1 level 0.92 eV too high (28%). Against 46 measured levels of main-group defects in bulk crystals, placed in the middle of such stacks' channels, HSE06 gave a value for 43, and was 0.13 eV off on average (7% of the gap). That missed our marks, but beat predicting no change between like cases. Against 24 measured levels of transition metals placed likewise, HSE06 was 0.18 eV off on average (13% of the gap). That passed our check. Against 9 measured levels in insulators, which are less surely assigned, HSE06 gave a value for 7, and was 0.54 eV off on average (8% of the insulator's calculated gap), mostly too low. That missed our marks, but beat predicting no change between like cases. Against 36 measured valence offsets at insulators, HSE06 was 0.73 eV off on average (36% of their size), mostly too low. That missed our marks, but beat predicting no change between like cases. HSE06's isotropic hyperfine couplings were a median of 22% from 9 measured ones. That missed our marks, but beat predicting no change between like cases. For SiO₂ on the polar faces of 4H-SiC, the HSE06 barrier for holes from 4H-SiC into amorphous SiO₂, at its (0001) face, is 0.64 eV (23%) under the median of 4 laboratories' measurements, which span 1.1 eV. For SiO₂ on the polar faces of 4H-SiC, the HSE06 barrier for electrons from the valence edge of 4H-SiC into amorphous SiO₂, at its (0001) face, is 0.72 eV (12%) under one laboratory's measurement."], "members": [{"member": "Cl", "note": "The stack was built round an H atom at this site, so a larger passivant may have less room than one that was there as the insulator grew.", "HSE06": 0.74, "HISS": 0.71, "r²SCAN": 0.72}, {"member": "F", "note": "The stack was built round an H atom at this site, so a larger passivant may have less room than one that was there as the insulator grew.", "HSE06": 3.33, "HISS": 3.35, "r²SCAN": 3.41}, {"member": "H", "HSE06": 4.34, "HISS": 4.37, "r²SCAN": 4.28}, {"member": "OH", "note": "The stack was built round an H atom at this site, so a larger passivant may have less room than one that was there as the insulator grew.", "HSE06": 2.67, "HISS": 2.67, "r²SCAN": 2.63}], "agreement": {"margin": 0.05, "all methods": {"on_each_member's_sign": {"agree": 4, "disagree": 0}, "on_each_pair's_order": {"agree": 6, "disagree": 0}}, "HISS against HSE06": {"on_each_member's_sign": {"agree": 4, "disagree": 0}, "on_each_pair's_order": {"agree": 6, "disagree": 0}, "mean_difference": 0.005, "mean_absolute_difference_as_percent_of_the_mean_size": 0.7, "mean_absolute_difference_in_changes_between_members_as_percent_of_their_mean_size": 1.7}, "r²SCAN against HSE06": {"on_each_member's_sign": {"agree": 4, "disagree": 0}, "on_each_pair's_order": {"agree": 6, "disagree": 0}, "mean_difference": -0.01, "mean_absolute_difference_as_percent_of_the_mean_size": 1.8, "mean_absolute_difference_in_changes_between_members_as_percent_of_their_mean_size": 3.8}}}, {"quantity": "the energy that passivation takes up, in eV, with atoms exchanged with their elements and the Fermi level at mid-gap in 4H-SiC", "methods_and_checks": ["Plane-wave PAW DFT, with waves that fade out about a cutoff of 510 eV and end at 561, the one k-point (¼, ¼, ¼) and 0.01 eV of Gaussian smearing. The meta-GGA r²SCAN and the screened hybrid HSE06 each relaxed all the atoms, at a fixed lattice. The learned potential PET-MAD proposed the forms. Each defect is in its lowest held charge, and a group such as OH is whole unless a note says otherwise. A layer's band edges are calculated apart, in the same functional on a k-mesh, and lined up by the potential at its inner atoms. They are the bulk material's, and lack a thin layer's confinement, though a monolayer's are those of the lone sheet. A crystal's have r²SCAN's shift from spin–orbit coupling, which nothing else has, and a glass's lie in the tails of its bands. Against 10 measured activation energies of H₂'s reaction with dangling bonds and of the H's loss, with zero-point terms, HSE06 was 0.35 eV off on average (16% of their size). That missed our marks, but beat predicting no change between like cases. The others' mean misses were: HISS 0.36 eV (17%), r²SCAN 0.39 eV (18%). At the Si and Ge of a channel, its barriers counted from H₂ in the gas were on average 0.33 eV too low (21%), and its energies to free an H atom 0.48 eV too high (18%). Some of the measured barriers count from H₂ dissolved in the oxide, which could move that first error by 0.1 eV (6%) either way. Those are all in Si, SiGe, SiC or SiO₂, and no other material's, passivant's or step's energy was checked. r²SCAN's anharmonic X–H stretches were on average 2.6% from 12 measured ones, some of them on free surfaces. That failed our check, as it did no better between like cases than predicting no change. Against 10 measured levels of dangling bonds at Si and SiC under SiO₂, HSE06 was 0.58 eV off on average (28% of the gap). That failed our check, as it did no better between like cases than predicting no change. On Si its +1/0 levels were on average 0.31 eV too low (28%), and its 0/−1 levels 0.13 eV too high (12%). On SiC those of a C adatom over a second-layer C, which may not be the measured centre, were 2.01 eV too high (62%). On the hollow site, which was tried afterwards, its +1/0 level was 0.43 eV too low (13%), and its 0/−1 level 0.92 eV too high (28%). Against 46 measured levels of main-group defects in bulk crystals, placed in the middle of such stacks' channels, HSE06 gave a value for 43, and was 0.13 eV off on average (7% of the gap). That missed our marks, but beat predicting no change between like cases. Against 24 measured levels of transition metals placed likewise, HSE06 was 0.18 eV off on average (13% of the gap). That passed our check. Against 9 measured levels in insulators, which are less surely assigned, HSE06 gave a value for 7, and was 0.54 eV off on average (8% of the insulator's calculated gap), mostly too low. That missed our marks, but beat predicting no change between like cases. Against 36 measured valence offsets at insulators, HSE06 was 0.73 eV off on average (36% of their size), mostly too low. That missed our marks, but beat predicting no change between like cases. HSE06's isotropic hyperfine couplings were a median of 22% from 9 measured ones. That missed our marks, but beat predicting no change between like cases. For SiO₂ on the polar faces of 4H-SiC, the HSE06 barrier for holes from 4H-SiC into amorphous SiO₂, at its (0001) face, is 0.64 eV (23%) under the median of 4 laboratories' measurements, which span 1.1 eV. For SiO₂ on the polar faces of 4H-SiC, the HSE06 barrier for electrons from the valence edge of 4H-SiC into amorphous SiO₂, at its (0001) face, is 0.72 eV (12%) under one laboratory's measurement."], "members": [{"member": "Cl", "note": "The stack was built round an H atom at this site, so a larger passivant may have less room than one that was there as the insulator grew.", "HSE06": 0.56, "HISS": 0.5, "r²SCAN": 0.58}, {"member": "F", "note": "The stack was built round an H atom at this site, so a larger passivant may have less room than one that was there as the insulator grew.", "HSE06": -2.56, "HISS": -2.7, "r²SCAN": -2.56}, {"member": "H", "HSE06": -2.07, "HISS": -2.11, "r²SCAN": -1.95}, {"member": "N in place of the C", "HSE06": -3.2, "HISS": -3.27, "r²SCAN": -3.21}, {"member": "OH", "note": "The stack was built round an H atom at this site, so a larger passivant may have less room than one that was there as the insulator grew.", "HSE06": -2.28, "HISS": -2.44, "r²SCAN": -2.18}], "agreement": {"margin": 0.05, "all methods": {"on_each_member's_sign": {"agree": 5, "disagree": 0}, "on_each_pair's_order": {"agree": 10, "disagree": 0}}, "HISS against HSE06": {"on_each_member's_sign": {"agree": 5, "disagree": 0}, "on_each_pair's_order": {"agree": 10, "disagree": 0}, "mean_difference": -0.094, "mean_absolute_difference_as_percent_of_the_mean_size": 4.4, "mean_absolute_difference_in_changes_between_members_as_percent_of_their_mean_size": 4.0}, "r²SCAN against HSE06": {"on_each_member's_sign": {"agree": 5, "disagree": 0}, "on_each_pair's_order": {"agree": 10, "disagree": 0}, "mean_difference": 0.046, "mean_absolute_difference_as_percent_of_the_mean_size": 2.3, "mean_absolute_difference_in_changes_between_members_as_percent_of_their_mean_size": 4.5}}}]}